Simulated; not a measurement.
{"formula": "BaRuO3", "space_group": "R-3m", "property": "relaxed structure and ground state", "method": {"name": "r²SCAN+D3", "program": "dft", "in_general": "The crystal is relaxed with density functional theory in a plane-wave PAW code, using r²SCAN+D3, with spin. That is r²SCAN, a meta-GGA functional, with the D3(BJ) correction for dispersion forces. DFT starts from a learned potential's guess (PET-MAD or PET-OMat) where that lies near the starting structure, and from the starting structure too where the guess goes far. A few collinear magnetic orders are tried wherever a moment survives, and the relaxation keeps the starting symmetry unless such an order lowers it. All this is at 0 K, for perfectly ordered crystals, without zero-point energy, spin–orbit coupling or a Hubbard U. D3 adds an attraction between pairs of atoms, whose strength goes by their elements and their numbers of neighbours. It is used with Becke–Johnson damping and without its three-body term. D4 has one, but its pair terms differ too, since they depend on charges and have other fitted numbers. In the binding between layers, chains or molecules, that difference outweighed the triples in about half of 38 crystals that we compared. For some elements the pairs' strength can change abruptly with the number of neighbours, which put steps of up to 75 meV per atom in the energies of their measured crystals as we scaled the cells. Such steps turned up with Cr, Mn, Fe, Co, Ni, Ge, Mo, Tc, Ru, Pd, In, Sn, W, Re, Tl and Pb, though seldom with some of them.", "caveats": ["The ground state's runs didn't search the filling of the open d or f shell, so a state of lower energy, perhaps with a gap, may have been missed."]}, "notes": ["The dispersion term of r²SCAN+D3 can change abruptly with an atom's number of neighbours. As we scaled measured crystals' cells, this put steps of up to 7 meV per atom in the energies of some with Ru. We didn't check this crystal or its elements' references for such a step. One could make its cell and energy wrong."], "values": {"volume_Å3_per_atom": 13.66, "density_g_per_cm3": 6.96, "formation_energy_eV_per_atom": -2.074, "band_gap_eV": 0.0, "magnetic_order": "ferrimagnetic", "net_spin_moment_μB_per_formula_unit": 0.67, "largest_atomic_spin_moment_μB": 0.86}, "structure": {"cell": {"a": 5.747, "c": 21.49}, "sites": [["Ba", "3a", 0, 0, 0], ["Ba", "6c", 0, 0, 0.2178], ["Ru", "3b", 0, 0, 0.5], ["Ru", "6c", 0, 0, 0.3833], ["O", "9e", 0.5, 0, 0], ["O", "18h", 0.157, 0.843, 0.5584]], "relaxed_in": "r²SCAN+D3", "starting_structure": "a calculated one from the Materials Project", "before_relaxation": {"space_group": "R-3m", "cell": {"a": 5.795, "c": 21.589}, "sites": [["Ba", "3a", 0, 0, 0], ["Ba", "6c", 0, 0, 0.2179], ["Ru", "3b", 0, 0, 0.5], ["Ru", "6c", 0, 0, 0.3831], ["O", "9e", 0.5, 0, 0], ["O", "18h", 0.156, 0.844, 0.5585]]}}, "notes_on_the_results": {"notes": ["Relaxed BaRuO₃: space group R-3m, 15 atoms in the primitive cell, 13.66 Å³ per atom, 6.96 g/cm³", "Neighbours: Ba1 has 12 O (6 at 2.87 and 6 at 2.91 Å) [BaO₁₂ cuboctahedron]. Ba2 has 12 O (6 at 2.88, 3 at 2.94 and 3 at 2.99 Å) [BaO₁₂ anticuboctahedron]. Ru1 has 6 O at 2.00 Å and 2 Ru at 2.51 Å [RuO₆ octahedron, angles 85 to 95°]. Ru2 has 6 O (3 at 1.98 and 3 at 2.00 Å) and 1 Ru at 2.51 Å [RuO₆ octahedron, angles 85 to 93°]. O1 has 2 Ru at 1.98 Å (180° apart) and 4 Ba (2 at 2.87 and 2 at 2.99 Å). O2 has 2 Ru at 2.00 Å (77° apart) and 4 Ba (2 at 2.88, 1 at 2.91 and 1 at 2.94 Å). The shortest Ba–Ru distance is 3.49 Å and Ba–Ba 3.98 Å.", "Formation energy: −2.074 eV per atom, from bcc Ba (space group Im-3m), hcp Ru (space group P6_3/mmc) and O₂ molecules.", "Magnetism: undecided, since the states that were compared may fill their orbitals differently. The results here are for the one that ends lowest, which is ferrimagnetic, with a net moment of 0.67 μB per formula unit (μ₀M = 0.114 T). Spins are opposed in all of the Ru1–Ru2 pairs at 2.51 Å. The pairs that O bridges at over 140° are Ru–O–Ru at 3.95 Å (180°), all parallel. The moments within atomic spheres, whose radii are about 0.4 of each atom's shortest bond and so grow with it, are Ru1 −0.66; Ru2 0.86; O1 0.21; O2 0.02 and −0.07 μB.", "This is the lowest state found from 22 collinear starts. On one structure close to the final one, rougher runs with fewer k-points give the states these energies in meV per Ru, by the share of pairs that are opposed: this order (all of Ru1–Ru2 at 2.51 Å, none of Ru2–Ru2 at 3.93 Å and none at 3.97 Å), −27; half of Ru1–Ru2 at 2.51 Å, all of Ru2–Ru2 at 3.93 Å and all at 3.97 Å, −1.6; parallel, 0. With each relaxed and with the full k-points, this state lies 22 meV per Ru below parallel spins. The list leaves out further states, from +10.6 up.", "The starting symmetry leaves electrons in a partly filled degenerate level, so strains that split it were tried too, and led to this state. Parallel spins weren't found with it split alike, so the difference between the two isn't a coupling of spins alone, and isn't counted as one.", "That distortion strains the crystal by up to 0.5% and shifts atoms by up to 0.03 Å, which is averaged out in the structure above. Before that averaging, Ru1 has 6 O (2 at 1.97 and 4 at 2.02 Å).", "Band gap (r²SCAN+D3): none, so it is a metal. Its electrons could fill whole bands, but these overlap the next by at least 0.83 eV. The density of states at the Fermi level, averaged over about 0.1 eV, is 0.19 per eV per atom. Its spin polarisation is 92%, in favour of the minority spin. It is a half-metal: the majority spin has a gap of 0.29 eV, with the Fermi level 0.13 eV above the gap's lower edge. But the average reaches an edge of that gap, so the polarisation isn't a half-metal's 100% in the other spin, and the crystal may only be near one."]}, "run_times": {"this_calculation": ["r²SCAN+D3 single point, 8 runs (15 atoms): from 7 s (108 k-points, light settings) to 25 s (108 k-points, spin-polarised, light settings) on 4 vCPUs (AMD EPYC), summing to 2.0 min.", "r²SCAN+D3 single point, 21 runs (spin-polarised): from 5 s (15 atoms, 96 k-points, light settings) to 35 s (60 atoms, 64 k-points, light settings) on 16 vCPUs, summing to 4.4 min.", "r²SCAN+D3 relaxation, 7 runs (spin-polarised): from 10 s (15 atoms, 108 k-points, 6 steps) to 86 s (15 atoms, 486 k-points, 2 steps) on 16 vCPUs (AMD EPYC), summing to 3.9 min.", "r²SCAN+D3 single point (30 atoms, 50 k-points, spin-polarised, light settings): 38 s on 16 vCPUs (AMD EPYC).", "r²SCAN+D3 single point with band energies, 2 runs (15 atoms, 486 k-points, spin-polarised): 40 s (bands at 42 k-points) and 49 s (bands at 300 k-points) on 16 vCPUs (AMD EPYC).", "s-dftd3, D3 dispersion energies at several volumes (15 atoms): 1 s on 4 vCPUs (Intel Xeon).", "Together these used 2.9 vCPU-hours."]}}